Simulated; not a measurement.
{"formula": "PbSb2O6", "space_group": "P-31m", "property": "elastic stiffness", "method": {"name": "r²SCAN, from the stresses under strains of about 1% with the atoms relaxed, at 0 K", "program": "dft", "known_error": "In our tests of r²SCAN on semiconductors and insulators without moments, the bulk modulus was typically 6% from the measured one (167 crystals), and the shear modulus 4%, mostly too high (57)."}, "notes": ["The constants are the independent ones, in Voigt's notation, with x along a and y in the plane of a and b.", "The first three moduli are a polycrystal's, as Hill's means of Reuss's and Voigt's bounds, and they give the sound speeds and the Debye temperature. The hydrostatic bulk modulus is a single crystal's, in the limit of zero pressure. The minimum conductivity is Cahill's estimate of what vibrations alone would carry in the same solid fully disordered, at high temperature, and isn't the crystal's.", "An elastically stable crystal can still have unstable vibrations.", "The values leave out spin–orbit coupling.", "The remaining notes are on the crystal's structure and ground state.", "The gap in r²SCAN is typically 20 to 30% too narrow, by our tests.", "With spin–orbit coupling a gap in r²SCAN is usually too narrow, so it needn't be nearer the real one than the gap without."], "values": {"bulk_modulus_GPa": 106, "shear_modulus_GPa": 47.7, "young_modulus_GPa": 124, "poisson_ratio": 0.3, "elastically_stable": true, "elastic_constants_GPa": {"C11": 239, "C12": 117, "C13": 60.7, "C33": 107, "C44": 40.2, "C15": 14.6}, "density_g_per_cm3": 6.85, "hydrostatic_bulk_modulus_GPa": 93.7, "bulk_modulus_bounds_GPa": [93.7, 118], "shear_modulus_bounds_GPa": [44.0, 51.4], "universal_anisotropy_index": 1.1, "bulk_over_shear_modulus": 2.22, "young_moduli_along_x_y_z_GPa": [161, 161, 85.9], "linear_compressibilities_along_x_y_z_per_TPa": [1.5, 1.5, 7.67], "longitudinal_sound_speed_km_per_s": 4.97, "transverse_sound_speed_km_per_s": 2.64, "mean_sound_speed_km_per_s": 2.95, "debye_temperature_K": 358, "minimum_lattice_thermal_conductivity_W_per_m_K": 0.95}, "structure": {"cell": {"a": 5.318, "c": 5.409}, "sites": [["Pb", "1a", 0, 0, 0], ["Sb", "2d", "1/3", "2/3", 0.5], ["O", "6k", 0.3792, 0, 0.2959]], "relaxed_in": "r²SCAN", "starting_structure": "a measured one from the Crystallography Open Database"}, "ground_state": {"method": "r²SCAN", "program": "dft", "energy_above_hull_meV_per_atom": 0, "magnetic_order": "none"}, "run_times": {"this_property": ["r²SCAN relaxation in a fixed cell for the elastic constants, 5 runs (9 atoms, 150 k-points): from 7 s (1 step) to 37 s (4 steps) on 4 vCPUs, summing to 96 s."]}}